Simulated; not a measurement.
{"formula": "CuGeON", "space_group": "Pmc2_1", "property": "effective masses", "method": {"name": "r²SCAN without spin–orbit coupling or phonons, as the bare bands' conductivity masses, averaged over each edge's carriers at 300 K", "program": "The DFT code and BoltzTraP2 26.3.1"}, "notes": ["A carrier's mass is the harmonic mean over directions.", "The distance to the next band is the least at one k-point, among the states within 0.1 eV of the edge.", "Coordinates of k are in the reciprocal axes of the conventional cell.", "The remaining notes are on the crystal's structure and ground state.", "r²SCAN puts Cu's and Ag's filled d levels too high, so such a compound's gap is typically 0.6 to 1.1 eV too narrow, and can close."], "caution": "Some of these results are doubtful; see the notes after them.", "values": {"electron_mass_mₑ": 0.53, "electron_masses_by_direction_mₑ": {"along c": 0.48, "along a": 0.51, "along b": 0.64}, "electron_density_of_states_mass_mₑ": 0.53, "effective_density_of_conduction_states_at_300_K_per_cm3": 9.7e+18, "conduction_bottom_at": "Γ", "distance_to_the_next_conduction_band_eV": 1.03, "hole_mass_mₑ": 1.2, "hole_masses_by_direction_mₑ": {"along c": 0.63, "along a": 1.2, "along b": 35}, "hole_density_of_states_mass_mₑ": 2.1, "effective_density_of_valence_states_at_300_K_per_cm3": 7.9e+19, "valence_top_at": "zone-boundary point k = (0.5, 0, 0)", "distance_to_the_next_valence_band_eV": 0.85}, "structure": {"cell": {"a": 3.066, "b": 6.745, "c": 5.1}, "sites": [["Cu", "2a", 0, 0.0112, 0], ["Ge", "2b", 0.5, 0.3512, 0.3187], ["O", "2b", 0.5, 0.4207, 0.6531], ["N", "2a", 0, 0.2054, 0.2626]], "relaxed_in": "r²SCAN", "starting_structure": "a calculated one from the Open Quantum Materials Database"}, "ground_state": {"method": "r²SCAN", "program": "dft", "energy_above_hull_meV_per_atom": 102, "magnetic_order": "none"}, "notes_on_the_results": {"notes": ["The gap of these bands, 1.17 eV, is well under HSE06's with spin–orbit coupling, 2.31, so their edges may be other states than the real ones, or have other shapes."], "on_the_method": {"known_error": "These bands' gap is far from HSE06's, which our tests don't cover, and a light band's mass can then be off by a factor of two or more."}}, "run_times": {"this_property": ["r²SCAN single point with band energies, 4 runs (8 atoms, 96 k-points): from 7 s (bands at 4 k-points) to 24 s (bands at 251 k-points) on 4 vCPUs (AMD EPYC), summing to 71 s.", "r²SCAN single point with band energies, 2 runs (8 atoms, 96 k-points, bands at 320 k-points): 10 s each on 16 vCPUs (AMD EPYC).", "BoltzTraP2, band interpolation and Boltzmann transport (8 atoms, 2 bands, 533 irreducible k-points): 24 s on 4 vCPUs (Intel Xeon).", "Together these used 12 vCPU-minutes."]}}